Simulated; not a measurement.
{"formula": "RhPd4Pt5", "space_group": "P4/mmm", "property": "relaxed structure and formation energy", "method": {"name": "r²SCAN", "program": "dft", "known_error": "On alloys and other crystals with few anions or none in our tests, it missed measured formation enthalpies by 0.05 eV per atom and volumes by 1.5% on average. Its competing phases and elements may have used any of our builds. Put on one zero, their energies agreed within 0.13 meV per atom in nine of ten, but about one magnetic run in fifty ended in another state."}, "notes": ["A learned potential took the relaxation's first steps, and DFT finished it. No distortion of lower symmetry was looked for, except any that an order of spins or orbitals brings, so the crystal may be unstable against one.", "The values with spin–orbit coupling rest on a further run, with no atom moved and the spins started along c. All the others leave it out.", "The hull is built from a list of measured and predicted phases of these elements, in the same method. Most of those were relaxed by a learned potential and then loosely by DFT, which in a few left the potential's cell as it was.", "In our tests the cohesive energies of 22 transition metals missed by 0.4 eV per atom on average, and a compound carries its elements' errors in proportion.", "The states at the Fermi level are averaged over about 0.1 eV.", "A label such as Pd1 counts that element's sites, in the structure's order.", "The formation energy is relative to fcc Rh, fcc Pd (ferromagnetic in r²SCAN, unlike the real metal; the moments lower that metal by about 10 meV per Pd atom) and fcc Pt.", "Our list of phases has no other structure of this formula, so none was compared.", "The magnetic orders were compared without spin–orbit coupling, which is strong on Rh, and can change which is lowest.", "r²SCAN can give a metal moments that are too large, or that the real one lacks, and can choose the wrong order."], "structure": {"cell": {"a": 2.759, "c": 19.704}, "sites": [["Rh", "1a", 0, 0, 0], ["Pd", "2g", 0, 0, 0.1986], ["Pd", "2g", 0, 0, 0.3998], ["Pt", "1d", 0.5, 0.5, 0.5], ["Pt", "2h", 0.5, 0.5, 0.097], ["Pt", "2h", 0.5, 0.5, 0.2996]], "relaxed_in": "r²SCAN", "before_relaxation": {"source": "a calculated one from the Alexandria database", "space_group": "P4/mmm", "cell": {"a": 2.782, "c": 19.813}, "sites": [["Rh", "1a", 0, 0, 0], ["Pd", "2g", 0, 0, 0.1977], ["Pd", "2g", 0, 0, 0.3994], ["Pt", "1d", 0.5, 0.5, 0.5], ["Pt", "2h", 0.5, 0.5, 0.0966], ["Pt", "2h", 0.5, 0.5, 0.2989]]}}, "values": {"formation_energy_eV_per_atom": -0.035, "energy_above_hull_meV_per_atom": 2, "cohesive_energy_eV_per_atom": 5.06, "band_gap_eV": 0.0, "states_at_fermi_level_per_eV_per_atom": 1.46, "unenhanced_sommerfeld_coefficient_mJ_per_K2_per_mol_of_atoms": 3.43, "density_g_per_cm3": 16.65, "volume_Å3_per_atom": 15.0, "magnetic_order": "ferromagnetic", "kind_of_order_is_decided_in_this_method": true, "net_moment_μB_per_formula_unit": 3.65, "formation_energy_with_spin_orbit_eV_per_atom": -0.042, "band_gap_with_spin_orbit_eV": 0.0, "states_at_fermi_level_with_spin_orbit_per_eV_per_atom": 1.55, "dimensions_of_bonding": 3, "is_polar": false, "nearest_neighbours_Å": {"Rh–Pt": 2.73, "Pd–Pd": 2.76, "Pt–Pt": 2.76}, "neighbours": {"Rh": "8 Pt at 2.73 Å and 4 Rh at 2.76 Å [cuboctahedron]", "Pd1": "4 Pd at 2.76 Å and 8 Pt (4 at 2.79 and 4 at 2.80 Å) [cuboctahedron]", "Pd2": "4 Pd at 2.76 Å and 8 Pt at 2.78 Å [cuboctahedron]", "Pt1": "4 Pt at 2.76 Å and 8 Pd at 2.78 Å [cuboctahedron]", "Pt2": "4 Rh at 2.73 Å, 4 Pt at 2.76 Å and 4 Pd at 2.80 Å [cuboctahedron]", "Pt3": "4 Pt at 2.76 Å and 8 Pd (4 at 2.78 and 4 at 2.79 Å) [cuboctahedron]"}, "shortest_distances_of_other_pairs_Å": {"Rh–Pd": 3.91}, "lowest_mixture_of_other_formulas": [{"formula": "PdPt", "space_group": "R-3m", "share_of_atoms": 0.8, "formation_energy_eV_per_atom": -0.04, "structure_is_from": "the Materials Project"}, {"formula": "RhPt", "space_group": "I4_1/amd", "share_of_atoms": 0.2, "formation_energy_eV_per_atom": -0.029, "structure_is_from": "Alexandria"}], "energy_above_that_mixture_meV_per_atom": 2}, "run_times": {"relaxation_and_ground_state": ["The learned potential PET-MAD, first guess at the structure, which DFT may not use (10 atoms): 12 s on 4 vCPUs (AMD EPYC).", "r²SCAN single point, 9 runs (10 atoms): from 14 s (288 k-points, light settings) to 58 s (288 k-points, spin-polarised, light settings) on 4 vCPUs (AMD EPYC), summing to 4.6 min.", "r²SCAN single point, 5 runs (spin-polarised): from 15 s (10 atoms, 676 k-points) to 1.8 min (40 atoms, 100 k-points, light settings) on 16 vCPUs (AMD EPYC), summing to 3.6 min.", "r²SCAN relaxation, 2 runs (10 atoms, spin-polarised): 19 s (242 k-points, 5 steps) and 27 s (676 k-points, 4 steps) on 16 vCPUs (AMD EPYC).", "r²SCAN single point, 8 runs (20 atoms, spin-polarised, light settings): from 64 s (144 k-points) to 2.3 min (169 k-points) on 16 vCPUs (AMD EPYC), summing to 14 min.", "r²SCAN single point with band energies (10 atoms, 676 k-points, bands at 167 k-points, spin-polarised): 27 s on 16 vCPUs (AMD EPYC).", "r²SCAN single point with density of states (10 atoms, 162 k-points, 1,296-point k-mesh for the density of states, spin-polarised): 14 s on 16 vCPUs (AMD EPYC).", "r²SCAN+SOC single point with density of states (10 atoms, 162 k-points, 1,296-point k-mesh for the density of states): 45 s on 16 vCPUs (AMD EPYC).", "Together these used 5.5 vCPU-hours."]}}